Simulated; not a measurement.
{"formula": "Pt2Ge3", "space_group": "R-3c", "property": "optical response and colour of a metal", "method": {"name": "r²SCAN", "program": "dft", "known_error": "In our tests on 21 metals, its reflectance near 633 nm missed the measured one by 4 percentage points in the median, but by 19 to 28 in copper, TiN and AuAl₂, and in an earlier test by 38 in VN."}, "notes": ["The spectrum is that of independent particles, without local fields or spin–orbit coupling. The free electrons' damping isn't calculated, but taken as 0.1 eV. The transitions between bands are smeared by 0.1 eV, and their lifetimes, which would smooth peaks and dips, are left out.", "A reflectance is a flat surface's at normal incidence, and the colour is that of its mirror reflection in daylight. They and ε are means over polarisations. The film is free-standing and has that mean ε, and the sunlight is AM1.5G. The sphere is far smaller than the wavelength, and a value for a range is a mean over photon energy.", "The lowest plasmon is taken as the first energy at which ε₁ rises through zero with an ε₂ under 2, or under 5 if that zero is sharp. The strongest peak of energy loss can lie far higher. Over 8 eV ε₁ often grazes zero, so the plasmon can be many eV wide, and another zero could have counted. Its energy hasn't been tested against measurement."], "caution": "The crystal's structure or ground state is in some doubt; see the notes after the results.", "values": {"unscreened_plasma_energy_of_free_electrons_eV": 3.33, "least_unscreened_plasma_energy_over_polarisations_eV": 3.03, "polarisation_of_plasmon_and_onset": "across c", "lowest_plasmon_eV": 17.55, "interband_onset_eV": null, "reflectance_percent": {"450 nm": 51, "550 nm": 57, "633 nm": 56, "650 nm": 56}, "permittivity_at_633_nm": {"ε1": 0.22, "ε2": 21}, "interband_ε2": {"0.5 eV": 51, "0.75 eV": 58, "1 eV": 44, "1.25 eV": 39, "1.5 eV": 27, "2 eV": 21, "3 eV": 15, "5 eV": 9.8}, "colour_CIELAB": {"L*": 80, "a*": -3, "b*": 5, "C*": 6}, "sunlight_absorbed_by_an_opaque_piece_percent": 41, "daylight_through_a_10_nm_film_percent": 21, "width_of_hyperbolic_range_eV": 0.0, "absorption_of_a_small_sphere_in_water_um2_per_um3": {"400 to 700 nm": 14, "700 to 1350 nm": 4.5}, "mean_interband_ε2_from_800_to_2500_nm": 45}, "structure": {"cell": {"a": 6.429, "c": 15.79}, "sites": [["Pt", "12c", 0, 0, 0.161], ["Ge", "18e", 0.338, 0, 0.25]], "relaxed_in": "r²SCAN", "starting_structure": "a calculated one from the Alexandria database"}, "ground_state": {"method": "r²SCAN", "program": "dft", "energy_above_hull_meV_per_atom": 97, "magnetic_order": "none"}, "notes_on_the_results": {"notes": ["The free electrons' plasma energy is 3.33 eV (3.5 across c and 3.0 along c). The plasmon is given for light polarised across c, where the crystal conducts best. That polarisation's ε₁ first rises through zero at 0.50 eV, but with an ε₂ of 71 that is too damped to count as a plasmon. The lowest zero that is sharp, or has little loss, is the plasmon at 17.55 eV.", "For light polarised across c, the ε₂ of the transitions between bands is already over 1 at 0.3 eV, the lowest energy that is looked at, so no onset is given. A clear window, in which it stays under 1 just above the plasmon, is looked for only where the plasmon lies under 5 eV.", "At 633 nm, by axis, ε is −4.9 + 23i across c and 10 + 17i along c. Depending on the polarisation, it reflects 60% across c and 46% along c, a contrast of 14 points.", "The absorption of a small sphere of it in water has no strong, clear peak between 0.5 and 5 eV, but rises to 54 μm² per μm³ by 5 eV. The sphere's plasmon needs ε₁ near −3.5 and a small ε₂.", "From 0.99 eV to 5.06 eV, ε₁ is negative for one polarisation and positive for another, and that is the widest of several such stretches. But to count as hyperbolic it has to be larger in size than ε₂ in both, and no such range is 0.05 eV wide. Within that stretch it comes nearest at 1.52 eV, where ε is −12 + 33i across c and 7.2 + 14i along c.", "The remaining notes are on the crystal's structure and ground state.", "The crystal lies 97 meV per atom above another structure of this formula, one from the Materials Project in space group Pnma."]}, "run_times": {"this_property": ["r²SCAN single point with independent-particle optics (10 atoms, 7×7×7 k-mesh, 154 bands, k·p interpolation between the k-points): 91 s on 4 vCPUs (Intel Xeon)."]}}